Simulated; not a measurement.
{"formula": "Pd3In", "space_group": "Pm-3m", "property": "Bader charges", "method": {"name": "r²SCAN, with Bader's analysis of the density", "program": "our DFT code", "known_error": "In our tests on over 100 crystals, our DFT code's and VASP's mean charges of an element differed by 0.01 e in the median, and by about 0.3 e at most, in perchlorates, where our DFT code's match a calculation with all the electrons."}, "notes": ["A Bader charge is not an oxidation state: in a salt it's usually smaller, and in an alloy it also counts how the atoms share the space.", "Our own script averages the atoms' charges, and gives any maximum of the density on a bond between two like atoms of a non-metal or metalloid to those atoms.", "Electrons between the atoms, as in an electride, count as an atom's unless the density has a maximum there.", "The remaining notes are on the crystal's structure and ground state.", "A real form can lie above another if it is made at high pressure or temperature. DFT can also misrank two forms, as r²SCAN puts rutile above anatase, and hcp Co above bcc."], "caution": "The crystal's structure or ground state is in some doubt; see the notes after the results.", "values": {"mean_charges_e": {"Pd": -0.28, "In": 0.85}, "mean_basin_volumes_Å3": {"Pd": 16.4, "In": 14.6}}, "structure": {"cell": {"a": 3.999}, "sites": [["Pd", "3c", 0, 0.5, 0.5], ["In", "1a", 0, 0, 0]], "relaxed_in": "r²SCAN", "starting_structure": "a calculated one from the Materials Project"}, "ground_state": {"method": "r²SCAN", "program": "our DFT code", "energy_above_hull_meV_per_atom": 30, "magnetic_order": "none"}, "notes_on_the_results": {"notes": ["The remaining notes are on the crystal's structure and ground state.", "The crystal lies 30 meV per atom above another structure of this formula, one from the Materials Project in space group I4/mmm."]}, "run_times": {"this_property": ["Our DFT code, r²SCAN single point with Bader charges (4 atoms, 3,456 k-points): 24 s on 4 vCPUs (Intel Xeon)."]}}